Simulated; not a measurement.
{"property": "core-level binding energies and their shifts (XPS)", "surface": "hydroxylated α-Al₂O₃(0001), with 15.3 bridging OH per nm²", "species": "ZrF4 (zirconium tetrafluoride), adsorbed whole. Its Zr is bonded to 3 O of the surface. It accepts 3 hydrogen bonds.", "structure_from": "r²SCAN+rVV10 in our DFT code relaxed it, after a search with a learned potential. It's the lowest structure found in which the adsorbate stays whole, and its reactions, which may lead lower, weren't searched for. In that functional it lies at -2.40 eV from the clean slab and the free adsorbate.", "series": ["Core levels after adsorption of compounds of Zr on hydroxylated α-Al₂O₃(0001), with 15.3 bridging OH per nm², changing the ligands", "Core levels after adsorption of the compounds MF4 on hydroxylated α-Al₂O₃(0001), with 15.3 bridging OH per nm², changing the central atom M", "Core levels after adsorption of ZrF4 on the metals, nitrides and oxides that meet in selective deposition, changing the surface"], "slab": "The slab was cut from the bulk crystal, with 4 Al–O₃–Al layers, of which the lowest is held. Each outer Al was replaced by three H. Its back is bare and relaxed. Here its cell has 49 Al, 84 O, 21 H, Zr and 4 F in all, on 1.37 nm², which makes 0.73 of the added species per nm².", "definition": "A binding energy is the energy that takes one electron out of that atom's core shell, with the other electrons relaxed and the nuclei held, as in the main line of an X-ray photoelectron spectrum (XPS). It counts from the clean face's vacuum level, with the substrate's own lines held where they are on the clean face, as spectra are aligned in practice. A measured spectrum counts from the sample's Fermi level, and so lies several eV lower, so it's the distances between the lines here, the substrate's included, that compare with one. A shift is this line less the other, so that a positive one is a higher binding energy. Its initial-state part is the change in the depth of the shell's Kohn–Sham level without a hole, and its final-state part is the rest, which is negative where the hole is better screened. Satellites, multiplets and vibrations are left out.", "method": "Plane-wave PAW DFT in VASP 6.6.1, in r²SCAN, HSE06 and PBEsol, all on that one structure, with a cutoff of 450 eV, real-space projectors, Gaussian smearing of 0.05 eV, the Γ point, and the Coulomb kernel cut off across the vacuum. The PAW files are Al_GW, O, H, Zr_sv and F. Each energy is the difference of two self-consistent total energies, with and without the hole (ΔSCF). The hole is spherical and has no spin, and the rest of the core is frozen. The runs have no spin. The electron leaves the slab. Our own classical correction turns the thin slab, with a hole in every cell, into a thick solid with one hole. It treats the hole as a charge in a layered dielectric (after Komsa and Pasquarello, Phys. Rev. Lett. 110, 095505, 2013), whose permittivity is the slab's own answer to a field in r²SCAN. With a hole the bands' fillings are held, with few or no empty bands, so VASP's warnings of too few bands and of their order are expected. The energy is minimised until a step gains under 3 meV, or for at most 16 steps (twice, if those still gain over 30), in PBEsol from the ground state's orbitals, and then in each other functional from the last one's. That aims at the state which grows out of the ground state, though where the hole pulls an empty level down, electrons can drift into it. Charges are Bader's, from critic2, and count the hole's own. They're only a rough guide to a shift, since a hole makes its atom's basin swell, and the border between two atoms of one element moves easily. So a species' gain of Bader electrons overstates what the hole draws from the slab, most of all where its atom is bonded to the surface. A bond here is a distance within about 0.4 Å of the sum of two covalent radii.", "scale": "The calculation gives only differences, so each functional is made to match one measured line of each element, which no shift depends on: Zr 3d5/2 at 178.8 eV from the Fermi level in zirconium (as given by the X-Ray Data Booklet), with HSE06 made to match r²SCAN on ZrCl4 gas instead; F 1s at 694.31 eV in HF gas (as given by Beach, 1985); O 1s at 539.9 eV in H2O gas (as given by Ozaki et al., 2016); Al 2p3/2 at 72.7 eV from the Fermi level in aluminium (as given by Preobrajenski et al., 2021), with HSE06 made to match r²SCAN on AlCl3 gas instead. ", "known_errors": "Our lab check was on OH, water and small molecules on oxides, half of them on TiO₂. r²SCAN missed 14 measured shifts between two lines of one element in one sample by 0.30 eV on average, or 11% of their mean size (HSE06 by 0.31 eV and PBEsol by 0.29 eV), and by 1.1 at most, and had the right sign in 14 of the 14 of 0.2 eV or more. It missed 4 distances between lines of unlike elements by 0.34 eV on average, or 0.16% (HSE06 by 0.26 eV and PBEsol by 0.53 eV), and by 0.5 at most. That met our own marks. It had no case like this one, with such a species on this sort of substrate, so these values' errors may be larger. A transition metal's own line in a compound is less sure: r²SCAN missed 6 measured shifts of Ti, Cr, Fe and Co between gases by 0.45 eV on average, or 18% (HSE06 by 0.30 eV). The scale of Zr and Al is set in a metallic crystal, and carries over to other materials less well. On such scales r²SCAN's binding energies of gases were off from measurements by -0.1 to +0.1 eV for Sn, -1.2 to -0.3 eV for Ti, -1.1 to -0.3 eV for Cr, +0.3 to +0.4 eV for Fe and +0.2 to +0.9 eV for Co (at most 0.3%), and no other element was tested. A distance between such a line and another element's has that error too, and shifts between like compounds should be surer. On the molecules by which we chose the PAW files, r²SCAN's shifts differed on average from those of all-electron PySCF, whose whole core relaxes, by 0.05 eV for Zr (2%; 4 molecules; 0.05 eV in the final-state part alone), 0.03 eV for F (3%; 8 molecules; 0.01 eV in the final-state part alone), 0.03 eV for O (2%; 8 molecules; 0.05 eV in the final-state part alone) and 0.15 eV for Al (6%; 6 molecules; 0.09 eV in the final-state part alone). In tests on a few insulators and semiconductors, a line moved by 0.03 eV on average and 0.16 at most with the holes twice as far apart, at the same coverage (21 holes, in PBEsol); by 0.03 eV on average and 0.10 at most with a thicker slab (9 holes, in PBEsol); by 0.01 eV on average and 0.08 at most with a finer k-mesh (15 holes, in PBEsol); by 0.03 eV on average and 0.13 at most with a cutoff of 600 eV and exact projectors (9 holes, in r²SCAN). Between our thin slabs of one compound, the distance of the substrate's own lines from each other varies by up to about 0.4 eV (0.7 in SrTiO₃). No shift of a surface species from a free molecule was checked against measurements, and such a one also has the error of the face's vacuum level. The lines are for this coverage, and include the field of the species in the other cells. In three PBEsol tests outside metals, a quarter of the coverage moved a line by 0.14 to 0.37 eV, or 14 to 27% of the species' change to the vacuum level. A line also depends on its structure: bonds 0.02 Å shorter moved one molecule's Hf 4f by 0.22 eV.", "substrate": {"about": "Its own lines are of a hole on one atom near the clean slab's middle, which is only 4 Å under its outermost atoms, moved by their initial-state shifts to the mean of that element's atoms there.", "binding_energy_eV": {"Al 2p3/2": {"r²SCAN": 77.52, "HSE06": 77.42, "PBEsol": 77.28}, "O 1s": {"r²SCAN": 534.24, "HSE06": 534.16, "PBEsol": 534.34}}, "standard_deviation_of_those_atoms'_levels_in_r²SCAN_eV": {"Al": 0.13, "O": 0.04}, "electronic_permittivity_in_the_slab's_middle_in_r²SCAN": 3.1, "change_of_the_vacuum_level_from_the_clean_face's_in_r²SCAN_eV": 1.8}, "lines": [{"line": "Zr 3d5/2", "atom": "Zr1", "which_is": "Zr in ZrF4, bonded to 4 F, and to 3 O of the surface", "atoms_like_it_with_itself": 1, "bond_lengths_ang": {"F": [1.92, 1.97, 1.98, 2.0], "surface O": [2.38, 2.41, 2.42]}, "height_over_the_clean_face's_outermost_heavy_atom_ang": 1.9, "binding_energy_eV": {"r²SCAN": 186.49, "HSE06": 186.55, "PBEsol": 186.1}, "shifts": [{"from": "free ZrF4's Zr bonded to 4 F", "eV": {"r²SCAN": -4.16, "HSE06": -4.22, "PBEsol": -4.2}, "initial-state_part_in_r²SCAN_eV": -2.58, "final-state_part_in_r²SCAN_eV": -1.58}], "in_r²SCAN": {"bader_charge_without_and_with_the_hole_e": [2.78, 2.91], "species'_gain_of_bader_electrons_with_the_hole": 0.33, "correction_for_the_hole's_images_already_included_eV": 2.43}}, {"line": "F 1s", "atom": "F2", "which_is": "F in ZrF4, bonded to Zr", "atoms_like_it_with_itself": 1, "bond_lengths_ang": {"Zr": [1.92]}, "height_over_the_clean_face's_outermost_heavy_atom_ang": 3.8, "binding_energy_eV": {"r²SCAN": 687.67, "HSE06": 687.58, "PBEsol": 687.73}, "shifts": [{"from": "free ZrF4's F bonded to Zr", "eV": {"r²SCAN": -4.74, "HSE06": -4.84, "PBEsol": -4.72}, "initial-state_part_in_r²SCAN_eV": -3.72, "final-state_part_in_r²SCAN_eV": -1.02}], "in_r²SCAN": {"bader_charge_without_and_with_the_hole_e": [-0.69, 0.04], "species'_gain_of_bader_electrons_with_the_hole": 0.18, "correction_for_the_hole's_images_already_included_eV": 2.64}}, {"line": "F 1s", "atom": "F3", "which_is": "F in ZrF4, bonded to Zr", "atoms_like_it_with_itself": 3, "bond_lengths_ang": {"Zr": [1.97]}, "hydrogen_bonds": ["accepted from O, 1.77 Å from the H"], "height_over_the_clean_face's_outermost_heavy_atom_ang": 2.1, "binding_energy_eV": {"r²SCAN": 688.33, "HSE06": 688.24, "PBEsol": 688.36}, "shifts": [{"from": "free ZrF4's F bonded to Zr", "eV": {"r²SCAN": -4.09, "HSE06": -4.19, "PBEsol": -4.09}, "initial-state_part_in_r²SCAN_eV": -2.98, "final-state_part_in_r²SCAN_eV": -1.11}], "in_r²SCAN": {"bader_charge_without_and_with_the_hole_e": [-0.74, 0.01], "species'_gain_of_bader_electrons_with_the_hole": 0.15, "correction_for_the_hole's_images_already_included_eV": 2.46}}, {"line": "O 1s", "atom": "O4", "which_is": "surface O bonded to H and 2 Al, and to Zr of the species", "atoms_like_it_with_itself": 3, "bond_lengths_ang": {"H": [0.98], "Al": [1.85, 1.98], "species Zr": [2.38]}, "hydrogen_bonds": ["donated to O, 2.03 Å from the H", "donated to O, 2.16 Å from the H"], "height_over_the_clean_face's_outermost_heavy_atom_ang": 0.0, "binding_energy_eV": {"r²SCAN": 535.95, "HSE06": 535.91, "PBEsol": 535.92}, "shifts": [{"from": "the substrate's own line", "eV": {"r²SCAN": 1.71, "HSE06": 1.76, "PBEsol": 1.58}, "initial-state_part_in_r²SCAN_eV": 1.11, "final-state_part_in_r²SCAN_eV": 0.6}], "in_r²SCAN": {"bader_charge_without_and_with_the_hole_e": [-1.49, -0.93], "range_of_the_like_atoms'_initial-state_shifts_from_this_one_eV": [-0.02, 0.21], "correction_for_the_hole's_images_already_included_eV": 2.21}}], "agreement_of_the_functionals": {"shifts_whose_sign_they_agree_on": 4, "shifts_whose_sign_they_disagree_on": 0, "their_mean_span": "0.11 eV, or 3% of the shifts' mean size"}, "clean_face's_top_atoms'_binding_energies_in_r²SCAN_eV": ["O bonded to H and 2 Al, 0.0 Å deep: 535.89", "O bonded to 4 Al, 2.2 Å deep: 534.48"], "structure": {"about": "In Å, with z along the outward normal. The atoms with lines are numbered, and the rest of the species and the slab's nearest atoms follow.", "cell_ang": [[12.576, 0.0, 0.0], [-6.288, 10.891, 0.0], [0.0, 0.0, 21.0]], "atoms": ["Zr1 0.00 0.00 0.00", "F2 -0.07 0.04 1.92", "F3 1.65 1.06 0.22", "O4 -0.25 1.38 -1.92", "F -1.81 0.84 0.18", "F 0.23 -1.95 0.24", "H -1.14 1.78 -1.91", "H -2.87 0.99 -1.07", "H 2.46 1.93 -1.09", "Al 0.88 2.53 -2.83", "H 0.69 -3.25 -1.04", "Al -0.02 -0.06 -3.26", "H -0.76 -1.87 -1.89", "O -1.13 -0.97 -1.89", "O 1.34 -0.59 -1.93", "H 2.11 0.01 -1.93", "O -3.11 0.88 -2.01", "O 2.40 2.01 -2.05", "O 0.53 -3.22 -1.99", "O 1.15 1.05 -4.12", "O -0.52 2.96 -4.08", "O 0.45 4.03 -1.94", "O -1.61 0.33 -4.10", "O -2.08 3.58 -1.97", "H -1.43 -3.39 -1.77", "H -1.93 3.84 -1.06", "Al -2.72 -0.64 -2.84", "H 4.46 -0.39 -1.07", "Al 1.75 -2.16 -2.85", "Al -1.83 1.98 -4.94"]}, "run_times": ["the ground state of a slab in VASP, in PBEsol and then r²SCAN and then HSE06, with its answer to a field (159 atoms): 2,705 s on 16 vCPUs (AMD EPYC).", "a core hole of a slab in VASP, in PBEsol and then r²SCAN and then HSE06, 4 runs (159 atoms): 818 to 1,276 s each on 16 vCPUs (AMD EPYC)."]}